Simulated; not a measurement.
{"material": "Pd on AlSb(110)", "family": "semiconductors under one contact", "design": {"semiconductor": "AlSb", "face": "(110)", "contact": "Pd"}, "name": "Pd on AlSb(110)", "semiconductor": "AlSb", "semiconductor_face": "(110)", "contact": "Pd", "contact_structure": "fcc", "contact_space_group": "Fm-3m", "spin": "none, so any magnetic order is left out", "terminating_element": null, "segregated_element": null, "method": "Periodic cells of alternating semiconductor and contact, each with two interfaces and its own orientation of the contact, which takes the strain. The learned potential PET-MAD chose each cell's endings and arrangement. Our DFT code then relaxed all but the semiconductor's middle in r²SCAN (PAW, 480 eV). A barrier joins r²SCAN's Fermi level to the bulk's HSE06 band edges through the electrostatic potential in that middle, with spin–orbit coupling in the valence edge. It and the interface energy are means of the cell's two interfaces. The interface energy is against the bulk semiconductor and the strained contact, whose strain energy is the learned potential's, at the chemical potentials given, which are in the middle of any range that is left free, and against the pure element for any added atoms. That with no reservoir has each cell at the potentials that favour it least, of those that the two crystals allow. A relaxation has settled once its forces are under 0.12 eV/Å and the next step promises under 0.03 eV, or once they are under 0.35 eV/Å and two steps have gained under 0.03 eV.", "check_against_measurements": {"summary": "The calculated electron barriers were compared with 84 published values, for cleanly laid metals and a few silicides on 16 semiconductors, and their difference between two semiconductors under one contact was 0.42 eV off (root mean square), or 0.38 eV without two partly finished cases. Diamond, SiC, GaN and ZnO were then set aside, as their barriers had been 0.6 to 1.2 eV off in separate checks of changing the contact, and on the other eleven it was 0.30 eV off, against 0.58 eV for predicting none, with barriers that were 0.16 eV too low on average, and nearly 0.4 eV on ZnS, ZnTe and CdTe. The difference between two contacts on one III–V crystal was worse than predicting none, and so was that between two nitrides or other such compounds on Si or Ge. On Ge, counting a later comparison, six of the seven contacts that were calculated under 0.35 eV measure 0.49 to 0.60. The ordered alloys, InAs, GaSb, AlSb, AlP, BP, BAs, BeTe, CdSe, the polar faces of CdS, compound contacts on any of these but Si and Ge, hole barriers, interface energies and the effect of changing the face are unchecked.", "properties": {"electron barrier": {"bar": "missed, with an error in a change of 0.42 eV, against a bar of 0.40 and 1.50 for predicting no change, once two partly finished cases are counted", "least_change_taken_as_resolved": "0.45 eV"}}, "failed": {"a barrier's change between two contacts on one III–V crystal": "an error in a change of 0.22 eV, against a bar of 0.40 and 0.17 for predicting no change", "a barrier's change between two nitrides or other such compounds on Si or Ge": "an error in a change of 0.36 eV, against a bar of 0.40 and 0.26 for predicting no change"}}, "notes": ["every interface is clean and at 0 K; the search lets the outer 3 to 4 Å of each crystal mix, which for a reactive metal can take up most or all of the contact, as that may be only 11 Å thick", "the search is short and can miss the lowest arrangement, and the barriers have no image lowering or band bending", "the k-mesh is shifted to leave out the zone's centre, so states at a band's very edge aren't sampled; a negative barrier means that the Fermi level lies in the band, and its size is rough", "VASP supplied the band edges' small steps from the k-mesh to the true extrema, and the spin–orbit shift"], "caution": "Some of these results are doubtful; see the notes after them.", "electron_barrier_eV": 0.95, "hole_barrier_eV": 0.62, "hse06_band_gap_eV": 1.57, "interface_energy_J_per_m2": -3.13, "interface_energy_with_no_reservoir_J_per_m2": -3.08, "values_are": "means over the cells", "cells_without_a_result": 0, "barrier_standard_error_eV": 0.14, "barrier_standard_error_is": "from the 0.14 eV by which such a contact's cells usually scatter", "chemical_potentials_against_the_elements_eV": {"Al": -0.27, "Sb": -0.27, "Pd": 0.0}, "cells": [{"contact_face": "(110)", "contact_strains_percent": [-3.2, -3.2], "area_angstrom2": 81.0, "formula": "Al41Pd71Sb39", "electron_barrier_eV": 0.95, "hole_barrier_eV": 0.62, "interface_energy_J_per_m2": -3.13, "rough_electron_barriers_at_the_semiconductors_upper_and_lower_faces_from_the_field_in_its_middle_eV": [1.02, 0.88], "depth_of_the_deepest_atom_whose_bonding_differs_from_the_bulks_angstrom": 4.5, "k_mesh": [4, 4, 1], "largest_force_eV_per_angstrom": 0.055, "relaxation_settled": true, "thickest_mixed_layer_angstrom": 8.0, "contact_atoms": 71, "contact_atoms_over_3.6_angstrom_from_the_semiconductors": 5, "structure_from_the_learned_potential": {"lattice_angstrom": [[4.37, 6.18, 0.0], [-8.74, 6.18, 0.0], [0.671, -0.867, 38.238]], "species": ["Al", "Al", "Al", "Al", "Pd", "Pd", "Pd", "Sb", "Pd", "Pd", "Pd", "Pd", "Pd", "Pd", "Al", "Pd", "Sb", "Sb", "Pd", "Pd", "Sb", "Pd", "Pd", "Pd", "Pd", "Sb", "Pd", "Pd", "Al", "Pd", "Al", "Pd", "Al", "Sb", "Sb", "Pd", "Pd", "Al", "Pd", "Sb", "Sb", "Al", "Sb", "Al", "Al", "Sb", "Sb", "Al", "Al", "Al", "Sb", "Sb", "Sb", "Al", "Al", "Al", "Sb", "Sb", "Sb", "Al", "Al", "Al", "Sb", "Sb", "Sb", "Al", "Al", "Al", "Sb", "Sb", "Sb", "Al", "Al", "Al", "Sb", "Sb", "Sb", "Al", "Al", "Al", "Sb", "Sb", "Sb", "Sb", "Sb", "Al", "Al", "Sb", "Al", "Pd", "Pd", "Sb", "Sb", "Al", "Pd", "Pd", "Pd", "Pd", "Sb", "Pd", "Al", "Al", "Pd", "Pd", "Pd", "Pd", "Al", "Sb", "Pd", "Pd", "Al", "Pd", "Pd", "Pd", "Sb", "Sb", "Al", "Al", "Al", "Pd", "Pd", "Pd", "Pd", "Pd", "Pd", "Pd", "Pd", "Pd", "Pd", "Pd", "Pd", "Pd", "Pd", "Pd", "Pd", "Pd", "Pd", "Pd", "Pd", "Pd", "Pd", "Pd", "Pd", "Pd", "Pd", "Pd", "Pd", "Pd", "Pd", "Pd", "Pd"], "cartesian_positions_angstrom": [[-0.573, 5.636, -17.29], [-7.173, 5.922, -17.171], [-3.099, 7.255, -17.144], [-2.85, 2.746, -16.867], [-5.168, 8.8, -16.613], [-4.977, 4.296, -16.642], [-0.684, 1.105, -16.419], [2.449, 4.909, -15.939], [-2.39, 5.252, -15.655], [0.176, 3.605, -15.615], [-1.658, 8.183, -15.457], [0.686, 6.73, -15.422], [-3.676, 11.065, -15.18], [-5.567, 6.526, -15.08], [-7.932, 7.426, -14.462], [-2.344, 2.762, -14.316], [-3.902, 8.608, -14.239], [-4.704, 4.154, -14.018], [-6.384, 9.205, -13.827], [3.116, 6.267, -13.582], [-0.635, 5.017, -13.539], [-3.085, 6.363, -13.276], [-0.414, 7.675, -13.058], [-6.963, 5.734, -12.72], [-0.204, 2.63, -12.278], [1.796, 7.602, -11.68], [2.057, 4.343, -11.488], [-4.244, 8.58, -11.497], [-6.761, 7.934, -11.526], [-2.537, 4.29, -11.442], [-4.694, 5.989, -11.451], [-1.262, 9.797, -11.404], [-4.59, 12.067, -11.254], [-1.935, 7.108, -10.965], [-0.209, 4.265, -9.914], [-6.717, 5.819, -9.84], [0.063, 1.594, -9.425], [-2.691, 9.55, -9.426], [2.126, 5.988, -9.311], [-5.464, 9.662, -9.304], [-4.023, 3.949, -9.287], [-4.323, 11.832, -8.041], [-2.194, 1.988, -7.902], [0.105, 6.123, -7.73], [-4.334, 6.092, -7.691], [-6.591, 7.629, -7.64], [-2.165, 7.656, -7.579], [-2.185, 9.27, -5.463], [-6.555, 9.27, -5.463], [-2.185, 3.09, -5.463], [-4.37, 4.635, -5.463], [-4.37, 10.816, -5.463], [0.0, 4.635, -5.463], [-4.37, 6.18, -3.278], [-4.37, 12.361, -3.278], [0.0, 6.18, -3.278], [-2.185, 7.725, -3.278], [-6.555, 7.725, -3.278], [2.185, 7.725, -3.278], [-2.185, 9.27, -1.092], [-6.555, 9.27, -1.092], [-2.185, 3.09, -1.092], [-4.37, 4.635, -1.092], [-4.37, 10.816, -1.092], [0.0, 4.635, -1.092], [-4.37, 6.18, 1.092], [-8.74, 6.18, 1.092], [0.0, 6.18, 1.092], [-2.185, 7.725, 1.092], [-6.555, 7.725, 1.092], [2.185, 7.725, 1.092], [-2.185, 9.27, 3.278], [-6.555, 9.27, 3.278], [-2.185, 3.09, 3.278], [-4.37, 4.635, 3.278], [-4.37, 10.816, 3.278], [0.0, 4.635, 3.278], [-4.37, 6.18, 5.463], [-8.74, 6.18, 5.463], [0.0, 6.18, 5.463], [-2.185, 7.725, 5.463], [-6.555, 7.725, 5.463], [2.185, 7.725, 5.463], [-4.317, 10.719, 7.541], [-4.334, 4.624, 7.64], [2.171, 3.106, 7.64], [-2.193, 3.041, 7.68], [-0.02, 4.756, 7.787], [-2.213, 9.086, 7.87], [-0.411, 2.407, 9.308], [-4.524, 8.646, 9.325], [-0.797, 7.263, 9.452], [-6.834, 7.252, 9.522], [-3.758, 6.257, 9.775], [-3.088, 2.743, 10.03], [1.65, 4.227, 10.026], [-5.614, 4.298, 10.1], [-4.134, 11.368, 10.096], [2.508, 6.687, 10.655], [-2.619, 8.088, 11.29], [-0.722, 3.812, 11.335], [-5.239, 9.465, 11.617], [-5.336, 6.962, 11.697], [-2.881, 5.017, 11.768], [-0.069, 6.374, 11.895], [0.522, 1.371, 11.983], [-0.258, 9.153, 12.076], [-2.686, 11.075, 12.329], [-2.271, 1.99, 12.788], [1.337, 3.892, 12.786], [-3.514, 7.291, 13.447], [-4.818, 5.284, 13.831], [-4.489, 10.042, 13.927], [-1.897, 8.998, 13.959], [2.382, 5.732, 14.25], [-2.396, 4.263, 14.354], [-6.437, 7.192, 14.392], [-0.057, 2.493, 14.34], [-0.069, 7.393, 14.444], [-0.009, 4.956, 15.292], [0.099, 0.365, 15.549], [-2.203, 6.571, 15.514], [2.066, 3.239, 15.515], [-2.194, 1.853, 15.6], [-4.435, 7.936, 15.646], [-6.634, 4.913, 15.726], [-4.41, 3.382, 15.808], [-0.034, 7.19, 17.071], [-2.174, 4.212, 17.116], [-2.256, 8.761, 17.129], [-4.379, 5.716, 17.167], [-4.448, 10.273, 17.054], [-6.568, 7.25, 17.18], [2.156, 5.64, 17.015], [-0.026, 2.64, 17.115], [-2.171, 6.53, 18.567], [-4.445, 3.305, 18.614], [-4.398, 8.037, 18.657], [-6.612, 4.882, 18.537], [2.159, 3.392, 18.59], [-0.042, 0.243, 18.494], [0.019, 4.941, 18.509], [-2.255, 1.772, 18.516], [-4.426, 5.683, 19.976], [-2.19, 8.778, 20.262], [-6.652, 7.281, 20.116], [-4.351, 10.334, 20.058], [-0.119, 2.487, 20.039], [2.236, 5.726, 20.118], [-2.211, 4.131, 19.921], [0.008, 7.201, 20.198]]}, "structure_relaxed_in_r2scan": {"lattice_angstrom": [[4.37, 6.18, 0.0], [-8.74, 6.18, 0.0], [0.668, -0.865, 38.241]], "species": ["Al", "Al", "Al", "Al", "Pd", "Pd", "Pd", "Sb", "Pd", "Pd", "Pd", "Pd", "Pd", "Pd", "Al", "Pd", "Sb", "Sb", "Pd", "Pd", "Sb", "Pd", "Pd", "Pd", "Pd", "Sb", "Pd", "Pd", "Al", "Pd", "Al", "Pd", "Al", "Sb", "Sb", "Pd", "Pd", "Al", "Pd", "Sb", "Sb", "Al", "Sb", "Al", "Al", "Sb", "Sb", "Al", "Al", "Al", "Sb", "Sb", "Sb", "Al", "Al", "Al", "Sb", "Sb", "Sb", "Al", "Al", "Al", "Sb", "Sb", "Sb", "Al", "Al", "Al", "Sb", "Sb", "Sb", "Al", "Al", "Al", "Sb", "Sb", "Sb", "Al", "Al", "Al", "Sb", "Sb", "Sb", "Sb", "Sb", "Al", "Al", "Sb", "Al", "Pd", "Pd", "Sb", "Sb", "Al", "Pd", "Pd", "Pd", "Pd", "Sb", "Pd", "Al", "Al", "Pd", "Pd", "Pd", "Pd", "Al", "Sb", "Pd", "Pd", "Al", "Pd", "Pd", "Pd", "Sb", "Sb", "Al", "Al", "Al", "Pd", "Pd", "Pd", "Pd", "Pd", "Pd", "Pd", "Pd", "Pd", "Pd", "Pd", "Pd", "Pd", "Pd", "Pd", "Pd", "Pd", "Pd", "Pd", "Pd", "Pd", "Pd", "Pd", "Pd", "Pd", "Pd", "Pd", "Pd", "Pd", "Pd", "Pd", "Pd"], "cartesian_positions_angstrom": [[-0.584, 5.633, -17.311], [-7.197, 5.922, -17.188], [-3.09, 7.249, -17.165], [-2.846, 2.752, -16.868], [-5.172, 8.806, -16.627], [-4.975, 4.292, -16.646], [-0.696, 1.1, -16.417], [2.427, 4.922, -15.943], [-2.366, 5.226, -15.649], [0.16, 3.606, -15.639], [-1.712, 8.206, -15.436], [0.665, 6.792, -15.47], [-3.631, 11.036, -15.179], [-5.583, 6.521, -15.064], [-7.926, 7.424, -14.479], [-2.344, 2.782, -14.24], [-3.976, 8.594, -14.241], [-4.694, 4.14, -14.026], [-6.445, 9.243, -13.828], [3.124, 6.29, -13.619], [-0.617, 4.992, -13.525], [-3.092, 6.369, -13.311], [-0.437, 7.66, -13.1], [-6.995, 5.697, -12.728], [-0.187, 2.6, -12.23], [1.758, 7.582, -11.713], [2.057, 4.366, -11.469], [-4.208, 8.599, -11.488], [-6.721, 7.923, -11.566], [-2.517, 4.307, -11.456], [-4.703, 5.998, -11.461], [-1.248, 9.785, -11.426], [-4.615, 12.168, -11.285], [-1.951, 7.102, -10.981], [-0.198, 4.259, -9.875], [-6.758, 5.822, -9.896], [0.068, 1.614, -9.412], [-2.644, 9.553, -9.41], [2.158, 6.008, -9.28], [-5.438, 9.665, -9.293], [-4.024, 3.954, -9.29], [-4.281, 11.815, -8.052], [-2.231, 1.995, -7.896], [0.098, 6.124, -7.737], [-4.333, 6.076, -7.69], [-6.583, 7.622, -7.645], [-2.17, 7.648, -7.569], [-2.185, 9.27, -5.463], [-6.555, 9.27, -5.463], [-2.185, 3.09, -5.463], [-4.37, 4.635, -5.463], [-4.37, 10.816, -5.463], [0.0, 4.635, -5.463], [-4.37, 6.18, -3.278], [-4.37, 12.361, -3.278], [0.0, 6.18, -3.278], [-2.185, 7.725, -3.278], [-6.555, 7.725, -3.278], [2.185, 7.725, -3.278], [-2.185, 9.27, -1.092], [-6.555, 9.27, -1.092], [-2.185, 3.09, -1.092], [-4.37, 4.635, -1.092], [-4.37, 10.816, -1.092], [0.0, 4.635, -1.092], [-4.37, 6.18, 1.092], [-8.74, 6.18, 1.092], [0.0, 6.18, 1.092], [-2.185, 7.725, 1.092], [-6.555, 7.725, 1.092], [2.185, 7.725, 1.092], [-2.185, 9.27, 3.278], [-6.555, 9.27, 3.278], [-2.185, 3.09, 3.278], [-4.37, 4.635, 3.278], [-4.37, 10.816, 3.278], [0.0, 4.635, 3.278], [-4.37, 6.18, 5.463], [-8.74, 6.18, 5.463], [0.0, 6.18, 5.463], [-2.185, 7.725, 5.463], [-6.555, 7.725, 5.463], [2.185, 7.725, 5.463], [-4.296, 10.679, 7.497], [-4.332, 4.592, 7.623], [2.196, 3.093, 7.651], [-2.168, 3.041, 7.687], [-0.005, 4.726, 7.728], [-2.189, 9.057, 7.916], [-0.382, 2.394, 9.304], [-4.503, 8.639, 9.3], [-0.754, 7.142, 9.47], [-6.818, 7.213, 9.456], [-3.751, 6.233, 9.727], [-3.077, 2.751, 10.027], [1.693, 4.243, 10.007], [-5.615, 4.255, 10.079], [-4.118, 11.342, 10.076], [2.548, 6.718, 10.644], [-2.584, 8.048, 11.241], [-0.706, 3.83, 11.308], [-5.282, 9.413, 11.606], [-5.309, 6.902, 11.644], [-2.899, 5.017, 11.749], [-0.079, 6.434, 11.994], [0.598, 1.378, 11.997], [-0.242, 9.153, 12.094], [-2.683, 11.052, 12.317], [-2.186, 2.062, 12.773], [1.32, 3.906, 12.784], [-3.54, 7.302, 13.399], [-4.827, 5.3, 13.825], [-4.509, 10.095, 13.906], [-1.934, 8.982, 13.937], [2.327, 5.764, 14.243], [-2.415, 4.264, 14.362], [-6.488, 7.141, 14.442], [-0.05, 2.478, 14.358], [-0.105, 7.4, 14.491], [-0.026, 4.952, 15.337], [0.045, 0.329, 15.592], [-2.227, 6.561, 15.523], [2.072, 3.247, 15.49], [-2.218, 1.849, 15.611], [-4.443, 7.941, 15.594], [-6.662, 4.899, 15.696], [-4.435, 3.393, 15.805], [-0.056, 7.203, 17.096], [-2.195, 4.202, 17.12], [-2.274, 8.754, 17.117], [-4.401, 5.725, 17.153], [-4.468, 10.254, 17.042], [-6.577, 7.256, 17.156], [2.142, 5.64, 17.024], [-0.03, 2.629, 17.095], [-2.193, 6.522, 18.579], [-4.455, 3.304, 18.629], [-4.413, 8.034, 18.662], [-6.624, 4.876, 18.533], [2.15, 3.393, 18.587], [-0.047, 0.235, 18.516], [-0.0, 4.928, 18.498], [-2.255, 1.773, 18.515], [-4.443, 5.685, 19.984], [-2.197, 8.779, 20.259], [-6.661, 7.281, 20.117], [-4.378, 10.334, 20.062], [-0.129, 2.486, 20.041], [2.222, 5.732, 20.109], [-2.222, 4.13, 19.927], [-0.0, 7.197, 20.197]]}}], "notes_on_the_results": {"notes": ["in its cell the two crystals have mixed, so the interface isn't abrupt: the barrier there is that of the mixed layer found, and not of the contact's own crystal and face, and the interface energy includes the heat of that reaction, as far as this thin cell and short search let it go", "the search could add or remove atoms at the chemical potentials given, as if from a reservoir, and the interface energy includes what that gained; had the two crystals been their only source, with pure elements left over, the same cells would give −3.08 J/m², or less if those elements reacted in turn"]}, "run_times": ["structure search with the learned potential PET-MAD, 8 runs (142 to 219 atoms): 674 to 1,275 s each on 16 vCPUs (AMD EPYC, Intel Xeon).", "r²SCAN relaxation in our DFT code (151 atoms): 227 s on 16 vCPUs (Intel Xeon).", "r²SCAN single point in our DFT code (151 atoms): 382 s on 60 vCPUs (AMD EPYC)."]}